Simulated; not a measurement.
{"step": "CHCHCCH* → CHCCHC* + H*", "face": "Ir(211)", "about": "Part of a network of reactions for the thermal atomic layer deposition of Ir on itself. The slab was cut from the crystal at rev-vdW-DF2's lattice (a = 3.859 Å), and is 8.5 Å thick, with its lowest 50% of atoms held. It has (111) terraces three atoms wide, between (100) steps. In rev-vdW-DF2's tests of this slab with Cl, CO and an adatom, a finer k-mesh than the energies' moved an energy of adsorption by up to 0.008 eV (0.4%), a wider cell (where the site was the same) by 0.009 eV (0.5%), and more held layers by 0.02 eV (1.2%), where the percentages are of those energies' mean size.", "method": "Plane-wave PAW DFT in our DFT code. rev-vdW-DF2 made the structures and vibrations, from starts that learned potentials proposed, and r²SCAN+rVV10, optB88-vdW and RPBE are single points on those structures. optB88-vdW is close kin to rev-vdW-DF2, so their agreement shows little, and RPBE has no dispersion, so it binds large fragments too weakly. A star marks what is adsorbed. Each fragment is alone in its cell on a clean face, where a film that grows is crowded and rough. Energies are electronic, with no zero-point energy unless they say so. The slab is Ir72, with its lowest 36 atoms held, in a cell of 1.09 nm² by 25 Å, with a dipole correction. Its k-mesh is 2×2 shifted for structures and 3×3 shifted for energies, which are extrapolated from a Gaussian smearing of 0.2 eV. Each energy had a search for lower electronic states. rev-vdW-DF2's also tested for a magnet, and the other methods have spin only where it found one. Wavenumbers are with the slab held still, so by the reduced mass the stretch of a bond to one of its atoms is too low, by up to about half where that atom is much the lighter. Reactants and products are each at their lowest found, and apart, from runs that aren't among those timed here. Atoms count as bonded within 1.22 times the sum of their covalent radii plus 0.1 Å, and hollows of different stacking aren't told apart.", "search": "The learned potential PET-MAD began 18 scans and 40 guesses with the bonds half made, and refined the lowest, which it also tried at 24 other places. Another learned potential climbed from 32 copies of the lowest tops. DFT tried 1 of the lowest paths, and a lower one may exist. Moves between sites and conformers are taken to be faster than the step. One calculator jumped between all these structures, which is the likely cause of any warning on its trajectory's energy.", "known_errors": ["Against 15 barriers of small molecules on Ru, Rh, Ir and NiAl, derived from measurements (three are those of functionals that match molecular beams, one of them RPBE), the mean absolute error was 0.41 eV (46% of the mean size) in rev-vdW-DF2, 0.50 (55%) in r²SCAN+rVV10, 0.35 (39%) in optB88-vdW and 0.16 (18%) in RPBE. On average rev-vdW-DF2 put the 7 from the gas 0.56 eV (77%) too low, the 5 splittings on the surface 0.29 eV (31%) too low and the 3 recombinations 0.28 eV (22%) too high. In rev-vdW-DF2, 29 differences between them of over 0.2 eV (0.87 on average) were 58% off, and 86% had the right sign. So rev-vdW-DF2 missed our pass mark (0.2 eV and 25%, with differences under 50% off and 85% right in sign). RPBE met it. Trends between faces are barely tested. No measured case had a halogen, a precursor or a large ligand, or was on Mo or a silicide.", "A random 162 steps were searched again on PET-MAD alone, about three times as hard and from another seed. In rev-vdW-DF2 its top was over 0.1 eV lower (about 14% of a typical barrier) in 24, and that much higher in 11. Only 10 of the lower ones were converged saddles that lead to the products, and those were at most 0.5 eV lower.", "As a test of the program alone, VASP made r²SCAN+rVV10 single points on the same structures for 1099 steps of smaller fragments without spin. Its barriers differed from our DFT code's by a mean 0.004 eV (0.6% of their mean size), and by at most 0.03."], "outcome": "The top is a saddle that was converged on DFT's forces, with a negative curvature along its mode. DFT relaxations from its two sides gave the structures before and after it. Those could stop at 0.05 eV/Å, so either may be a shelf and no true minimum.", "top_above_the_reactants_eV": {"rev-vdW-DF2": 0.71, "r²SCAN+rVV10": 0.73, "optB88-vdW": 0.75, "RPBE": 0.64, "range": "0.11 eV, 16% of their mean size (0.04 eV without RPBE)"}, "reaction_energy_eV": {"rev-vdW-DF2": -0.02, "r²SCAN+rVV10": -0.07, "optB88-vdW": 0.02, "RPBE": -0.08, "range": "0.10 eV, of values near zero (0.09 eV without RPBE)", "signs": "too near zero to tell"}, "rates": {"about": "By transition-state theory, at kT/h over the highest in free energy of the top and the two sides, with no tunnelling, diffusion or count of equivalent paths. Where two fragments meet, a constant is per site, and is to be multiplied by both coverages. The adsorbate's atoms vibrate harmonically on a rigid slab, with imaginary modes and those under 50 cm⁻¹ raised to that, which understates the entropy of what is loosely bound.", "°C": [200, 300, 400], "forward": {"rev-vdW-DF2_zero_point_change_to_the_top_eV": -0.16, "rev-vdW-DF2_prefactor_over_the_top_at_300_°C_per_s": "1.5e+13", "log10_rate_constant_per_s": {"rev-vdW-DF2": [7.3, 8.4, 9.2], "r²SCAN+rVV10": [7.1, 8.2, 9.0], "optB88-vdW": [6.8, 8.0, 8.9], "RPBE": [8.0, 8.9, 9.6], "range": [1.2, 0.9, 0.7], "range_without_RPBE": [0.5, 0.4, 0.3]}}, "backward": {"rev-vdW-DF2_zero_point_change_to_the_top_eV": -0.02, "rev-vdW-DF2_prefactor_over_the_top_at_300_°C_per_s": "9.8e+12", "log10_rate_constant_per_s": {"rev-vdW-DF2": [5.4, 6.8, 7.8], "r²SCAN+rVV10": [4.8, 6.2, 7.3], "optB88-vdW": [5.5, 6.8, 7.8], "RPBE": [5.5, 6.8, 7.8], "range": [0.7, 0.6, 0.5], "range_without_RPBE": [0.7, 0.6, 0.5]}}}, "in_rev-vdW-DF2": {"apart": {"CHCHCCH*": "C to 2 Ir (×3); C to 1 Ir", "CHCCHC*": "C to 3 Ir; C to 1 Ir (×2); C to 2 Ir", "H*": "H to 2 Ir"}, "along_the_path": {"before": {"eV_against_the_top_on_the_structures_mesh": -0.51, "parting_C6–H7_Å": 1.11, "bonded": "C to 2 Ir; C to 1 Ir (×2); C to 3 Ir"}, "top": {"eV_against_the_top_on_the_structures_mesh": 0.0, "parting_C6–H7_Å": 1.57, "bonded": "C to 2 Ir; C to 1 Ir (×2); C to 3 Ir; H to 1 Ir"}, "after": {"eV_against_the_top_on_the_structures_mesh": -0.64, "parting_C6–H7_Å": 2.83, "bonded": "C to 2 Ir; C to 1 Ir (×2); C to 3 Ir; H to 1 Ir"}}, "at_the_top": {"bonds_to_the_slab_Å": {"C1–Ir(s)": [2.07, 2.14], "C3–Ir(s)": [2.04], "C4–Ir(s)": [2.22], "C6–Ir(s)": [1.98, 2.08, 2.15], "H7–Ir(s)": [1.7]}, "own_bonds_Å": {"C1–H2": 1.1, "C1–C3": 1.44, "C3–C4": 1.46, "C4–H5": 1.1, "C4–C6": 1.44}, "bader_charge_e": -0.66, "bader_charges_e": {"C1": -0.26, "H2": 0.06, "C3": -0.14, "C4": -0.05, "H5": 0.08, "C6": -0.33, "H7": -0.01}, "work_function_eV": {"clean": 5.53, "with_it": 5.04}, "d_band_centre_of_the_bonded_atoms_when_clean_eV": -2.08, "largest_move_of_a_slab_atom_Å": 0.14, "wavenumbers_cm-1": "940i 255 282 327 417 432 437 472 542 598 637 778 840 1006 1091 1141 1212 1290 1784 2948 3038", "structure_Å": "C1 0.00 0.00 1.13; H2 -0.14 0.03 2.22; C3 1.20 0.60 0.61; C4 2.03 1.58 1.30; H5 1.66 2.07 2.20; C6 3.36 1.80 0.80; H7 4.14 2.84 1.66; Ir(s) -1.77 -0.04 0.05; Ir(s) 0.26 -1.83 0.06; Ir(s) 1.74 0.00 -1.26; Ir(s) 2.01 2.65 -0.65; Ir(s) 4.28 0.80 -0.64; Ir(s) 4.52 3.38 0.10"}}, "run_times": ["a search for a fragment's poses with the learned potential PET-MAD (79 atoms): 478 s on 16 vCPUs (AMD EPYC).", "a search for a step's saddles with the learned potential PET-MAD (79 atoms): 427 s on 16 vCPUs (AMD EPYC).", "rev-vdW-DF2 search for a saddle and its ends in our DFT code, with the learned potential PET-MAD choosing the steps (79 atoms): 417 s on 16 vCPUs (AMD EPYC).", "rev-vdW-DF2 relaxation of a slab in our DFT code (72 atoms): 37 s on 16 vCPUs (AMD EPYC).", "rev-vdW-DF2 single point on a slab in our DFT code, with a search for lower electronic states, 3 runs (72 to 79 atoms): 23 to 314 s each on 16 vCPUs (AMD EPYC).", "r²SCAN+rVV10 single point on a slab in our DFT code, with a search for lower electronic states, 2 runs (72 to 79 atoms): 120 to 209 s each on 16 vCPUs (AMD EPYC).", "optB88-vdW single point on a slab in our DFT code, with a search for lower electronic states, 2 runs (72 to 79 atoms): 48 to 57 s each on 16 vCPUs (AMD EPYC).", "RPBE single point on a slab in our DFT code, with a search for lower electronic states, 2 runs (72 to 79 atoms): 37 to 52 s each on 16 vCPUs (AMD EPYC).", "searches for saddles and their ends with a learned potential, and not DFT (79 atoms): 12 s on one shared H100.", "rev-vdW-DF2 force constants of an adsorbate by finite differences in our DFT code, 2 runs (79 atoms): 324 to 592 s each on 16 vCPUs (AMD EPYC)."]}